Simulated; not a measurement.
{"formula": "Rb3PuCl7", "space_group": "Cm", "property": "relaxed structure and formation energy", "method": {"name": "r²SCAN+rVV10", "program": "dft", "known_error": "On compounds of Pa to Cm in our tests, with or without rVV10, it missed over 50 measured formation enthalpies by 0.07 to 0.08 eV per atom and 147 volumes by 2.2% on average."}, "notes": ["A learned potential took the relaxation's first steps, and DFT finished it. No distortion of lower symmetry was looked for, except any that an order of spins or orbitals brings, so the crystal may be unstable against one.", "The values with spin–orbit coupling rest on a further run, with no atom moved and the spins started along c. All the others leave it out. With Pa to Cm we haven't tested the coupling's effect on the formation energy against measurement, and it can differ much between functionals and between programs.", "The hull is built from a list of measured and predicted phases of these elements, in the same method. Most of those were relaxed by a learned potential and then loosely by DFT, which in a few left the potential's cell as it was.", "In our tests the cohesive energies of Th to Cm missed by up to 1 eV per atom.", "The density takes Pu's mass number as 244.", "A label such as Rb1 counts that element's sites, in the structure's order.", "The formation energy is relative to bcc Rb, distorted δ-Pu (not its usual form, antiferromagnetic in r²SCAN+rVV10, unlike the real metal) and Cl₂ molecules.", "Our list of phases has no other structure of this formula, so none was compared.", "A partly filled 5f shell has several states in r²SCAN, and a calculation can end in one that is up to 0.1 eV per atom above the lowest, with another gap and another ranking of the magnetic orders.", "The moments on plutonium are the spins alone, without the orbital moment, which opposes the spin and is usually as large or larger. The real moments on plutonium, and their order, may be quite different, or they may vanish.", "Plutonium has no stable isotope, so this crystal is radioactive.", "r²SCAN+rVV10 can choose the wrong magnetic order, or give one to a crystal that really has none."], "caution": "Some of these results are doubtful; see the notes after them.", "structure": {"cell": {"a": 10.941, "b": 9.919, "c": 8.461, "beta": 127.79}, "sites": [["Rb", "2a", 0, 0, 0], ["Rb", "4b", 0.0129, 0.2781, 0.5934], ["Pu", "2a", 0.5575, 0, 0.1433], ["Cl", "2a", 0.3708, 0, 0.2424], ["Cl", "2a", 0.7035, 0, 0.9851], ["Cl", "2a", 0.8474, 0, 0.5163], ["Cl", "4b", 0.1198, 0.2503, 0.3086], ["Cl", "4b", 0.3732, 0.1719, 0.8409]], "relaxed_in": "r²SCAN+rVV10", "before_relaxation": {"source": "a calculated one from the Alexandria database", "space_group": "Cm", "cell": {"a": 11.353, "b": 10.353, "c": 8.43, "beta": 127.68}, "sites": [["Rb", "2a", 0, 0, 0], ["Rb", "4b", 0.0093, 0.2715, 0.5717], ["Pu", "2a", 0.5493, 0, 0.1184], ["Cl", "2a", 0.369, 0, 0.2185], ["Cl", "2a", 0.6989, 0, 0.9708], ["Cl", "2a", 0.8601, 0, 0.5089], ["Cl", "4b", 0.1287, 0.2631, 0.2966], ["Cl", "4b", 0.3706, 0.166, 0.826]]}}, "values": {"formation_energy_eV_per_atom": -2.235, "energy_above_hull_meV_per_atom": 58, "cohesive_energy_eV_per_atom": 3.63, "band_gap_eV": 0.91, "gap_is_direct": true, "least_direct_gap_eV": 0.91, "density_g_per_cm3": 3.43, "volume_Å3_per_atom": 32.98, "magnetic_order": "ferromagnetic", "kind_of_order_is_decided_in_this_method": false, "net_moment_μB_per_formula_unit": 4.0, "formation_energy_with_spin_orbit_eV_per_atom": -2.246, "band_gap_with_spin_orbit_eV": 1.04, "dimensions_of_bonding": 3, "is_polar": true, "nearest_neighbours_Å": {"Pu–Cl": 2.64, "Rb–Cl": 3.14}, "neighbours": {"Rb1 and Rb2": "7 Cl at 3.14 to 3.47 Å", "Pu": "7 Cl at 2.64 to 2.78 Å", "Cl1, Cl2, Cl3, Cl4 and Cl5": "1 Pu at 2.64 to 2.78 Å and 3 Rb at 3.14 to 3.47 Å"}, "lowest_mixture_of_other_formulas": [{"formula": "Rb2PuCl6", "space_group": "P-3m1", "share_of_atoms": 0.818, "formation_energy_eV_per_atom": -2.295, "structure_is_by_analogy": true}, {"formula": "RbCl", "space_group": "Pm-3m", "share_of_atoms": 0.182, "formation_energy_eV_per_atom": -2.282, "structure_is_from": "the Materials Project"}], "energy_above_that_mixture_meV_per_atom": 58}, "notes_on_the_results": {"notes": ["The Rb₂PuCl₆ in the mixture lies 2 meV per atom below a measured form, which is in space group P6_3mc (COD 1530442).", "The RbCl in the mixture lies 5 meV per atom below its usual form, which is in space group Fm-3m (COD 9009736).", "The magnetic order is undecided, since the lowest states are too close to rank with confidence.", "The band gap is direct, at the zone-boundary point k = (0, 1, 0). Both edges of the gap belong to the majority spin. r²SCAN puts the filled 5f levels of plutonium too high and the empty ones too low, so the real gap may be much wider than r²SCAN's, as it was by 1.5 to 2 eV in our tests of three dioxides. Here k is in the reciprocal axes of the conventional cell."]}, "run_times": {"relaxation_and_ground_state": ["The learned potential PET-OMat, first guess at the structure, which DFT may not use (11 atoms): 10 s on 4 vCPUs (AMD EPYC).", "r²SCAN+rVV10 single point, 3 runs (11 atoms, spin-polarised): from 29 s (36 k-points, light settings) to 94 s (3×3×3 k-mesh) on 4 vCPUs (AMD EPYC), summing to 2.5 min.", "r²SCAN+rVV10 single point, 10 runs (spin-polarised): from 12 s (11 atoms, 48 k-points, light settings) to 2.1 min (22 atoms, 60 k-points) on 16 vCPUs (AMD EPYC), summing to 7.0 min.", "r²SCAN+rVV10 relaxation, 3 runs (spin-polarised): from 54 s (11 atoms, 60 k-points, 2 steps) to 2.6 min (11 atoms, 3×3×3 k-mesh, 8 steps) on 16 vCPUs (AMD EPYC), summing to 5.5 min.", "r²SCAN+rVV10 single point with band energies, 3 runs (11 atoms, spin-polarised): from 44 s (36 k-points, bands at 16 k-points) to 62 s (120 k-points, bands at 116 k-points) on 16 vCPUs (AMD EPYC), summing to 2.6 min.", "r²SCAN+rVV10+SOC single point with band energies, 2 runs (11 atoms, 36 k-points): 2.4 min (bands at 16 k-points) and 5.2 min (with a search for the band edges over many further k-points) on 16 vCPUs (AMD EPYC).", "Together these used 6.2 vCPU-hours."]}}